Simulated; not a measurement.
{"formula": "TbSF", "space_group": "P4/nmm", "property": "point defect", "of": {"defect": "N on S's site"}, "method": {"name": "DD-RSH-CAM supercell at one k-point, with the atoms held where r²SCAN left them after a search in PBEsol, and corrected for its size", "program": "VASP 6.6.1, with our DFT code for the band gap and the permittivities, our DFT code for the step to the valence-band top, and pydefect 0.10.1 for the correction", "known_error": "Four deep acceptors' levels were 0.4 to 1.2 eV deeper than measured. Any check of this hybrid's levels against measurement, here or in the notes, used r²SCAN's step from the supercell's highest filled level to the valence-band top. None was repeated with the hybrid's own step, which is used here. That step is calculated in our DFT code, and is taken to be the same in VASP."}, "notes": ["Charges from +3 to −1 were calculated, in a supercell of 48 atoms whose images lie 10.2 Å apart. There, at one mean-value k-point, away from Γ, VASP relaxed 15 defect structures with PBEsol, and then, with r²SCAN, the best at each charge that the defect held. A relaxation stops, often at its first step in the second functional, once it is predicted to gain under 4 meV more in the first or 8 meV in the second, and that gain is counted. One that runs out of steps may have up to 50 meV left. The size correction (after Kumagai and Oba) uses a static permittivity of 13.9 to 15.7 by axis.", "A real Tb ion may take a hole itself, and turn tetravalent, so a state or level that has holes on other atoms may not be real.", "Only the nearest neighbours are listed, so longer bonds may be left out.", "In our tests on seven alkali halides, DD-RSH-CAM's gap was within 0.45 eV of the measured one in five, and 0.8 and 1.3 eV too wide in the two fluorides. So this gap may be too wide, and levels may lie nearer one edge or both than is given.", "The remaining notes are on the crystal's structure and ground state.", "Tb is calculated as trivalent, with its 4f electrons held in the core, so their moment and levels are left out. Its PAW file is pslibrary's, regenerated with an added f projector that was set by agreement with VASP.", "Tb's filled 4f level can really lie above the anions' bands, and narrow the gap greatly.", "The gap in r²SCAN is typically 20 to 30% too narrow, by our tests."], "caution": "Some of these results are doubtful; see the notes after them.", "values": {"host_band_gap_eV": 2.64, "stable_charges": [2, 1, -1], "transition_levels": [{"charges": "+2/+1", "above_valence_band_eV": 0.98, "below_conduction_band_eV": 1.66}, {"charges": "+1/-1", "above_valence_band_eV": 1.23, "below_conduction_band_eV": 1.41}]}, "structure": {"origin_choice": 2, "cell": {"a": 3.791, "c": 6.813}, "sites": [["Tb", "2c", 0.25, 0.25, 0.2265], ["S", "2c", 0.25, 0.25, 0.6459], ["F", "2a", 0.75, 0.25, 0]], "relaxed_in": "r²SCAN", "starting_structure": "a measured one from the Crystallography Open Database"}, "ground_state": {"method": "r²SCAN", "program": "our DFT code", "energy_above_hull_meV_per_atom": 0, "magnetic_order_without_4f_moments": "none"}, "notes_on_the_results": {"notes": ["VASP then ran DD-RSH-CAM on four of the defect's structures and on the perfect cell, with the atoms held. Those are the states that were stable in r²SCAN or might become so, and the hybrid hasn't tested any other charge. The valence-band top is the perfect cell's highest level, moved by DD-RSH-CAM's own step from its k-point to the true top, and the gap of 2.6 eV is DD-RSH-CAM's by our DFT code. The 4f electrons of Tb are held in the core, so any band edge, level or trapping that they would bring is left out. The step from the perfect cell's highest filled level to the valence-band top is 0.31 eV, by two DD-RSH-CAM runs in our DFT code on r²SCAN's structures: the perfect supercell at its one k-point, and the crystal's own cell on a k-mesh. Having only one k-point shifts that level, usually downwards through the exact exchange, and counting the step from it cancels that error. DD-RSH-CAM's share of exact exchange falls from 100% at short range to 19% at long range, which is the inverse of the crystal's electronic permittivity, and is half way between at 0.3 Å.", "As the Fermi level rises through the gap, the defect's charge goes from +2 to +1, then −1. (+2/+1) lies 0.98 eV above the valence-band top and 1.66 eV below the conduction-band bottom. (+1/−1) lies 1.23 eV above the valence-band top and 1.41 eV below the conduction-band bottom. It takes more than one electron at once (negative U), and there the charge 0 lies 0.53 eV higher.", "Counting from the valence-band top, the study from r²SCAN's energies, in HSE06's gap of 2.2 eV, has (+2/+1) at 0.68 eV; (+1/−1) at 0.82 eV. That puts (+2/+1) 1.49 eV and (+1/−1) 1.36 eV below HSE06's conduction-band bottom. That study's figures are by VASP.", "At a charge of −1, it has 5 Tb at 2.17 to 2.78 Å, 4 F at 2.88 to 2.97 Å and 4 S at 3.43 to 3.54 Å, where S had 5 Tb at 2.82 to 2.86 Å, 4 F at 3.07 Å and 4 S at 3.34 Å, and one Tb atom has moved 0.9 Å towards the defect's site. At a charge of +1, it has 3 S at 1.77 to 3.37 Å, 3 Tb at 2.33 to 2.66 Å and 2 F at 3.04 to 3.21 Å, where S had 5 Tb at 2.82 to 2.86 Å, 4 F at 3.07 Å and 4 S at 3.34 Å (of which 2 Tb are now 3.34 to 3.93 Å away, 1 S is now 3.81 Å away and 2 F are now 3.37 to 3.81 Å away), and lies 1.0 Å off the site. At a charge of +2, with one unpaired electron and 74% of the atoms' spin on one N, it has 3 S at 1.70 to 3.11 Å and 2 Tb at 2.41 to 2.48 Å, where S had 5 Tb at 2.82 to 2.86 Å, 4 F at 3.07 Å and 4 S at 3.34 Å (of which 3 Tb are now 3.36 to 4.22 Å away, 1 S is now 3.86 Å away and 4 F are now 3.31 to 4.01 Å away), and lies 1.3 Å off the site.", "At a charge of −1, DD-RSH-CAM leaves a force of 0.8 eV/Å, net of any in the perfect cell, on an atom, so that state might gain up to some tenths of an eV by relaxing."]}, "run_times": {"this_property": ["Our DFT code, r²SCAN DFPT permittivity and Born charges with their ground state (6 atoms, 150 k-points, 600-point k-mesh for the field's response in a reduced basis, 1,568-point k-mesh for the sum of the electric susceptibility): 73 s on 4 vCPUs (AMD EPYC).", "Our DFT code, RPA@r²SCAN dielectric matrix at one q-point with its ground state (6 atoms, 4 k-points, 879 empty bands, 150 eV screening cutoff): 7 s on 4 vCPUs (AMD EPYC).", "Our DFT code, DD-RSH-CAM single point (6 atoms, 108 k-points): 20 s on 16 vCPUs (Intel Xeon).", "Our DFT code, r²SCAN single point (6 atoms, 100 k-points): 4 s on 4 vCPUs (AMD EPYC).", "Our DFT code, HSE06 single point (6 atoms, 108 k-points): 9 s on 16 vCPUs (AMD EPYC).", "Our DFT code, r²SCAN single point with band energies (6 atoms, 216 k-points, bands at 4 k-points): 4 s on 4 vCPUs (AMD EPYC).", "Our DFT code, r²SCAN DFPT Γ-point phonons, permittivity and Born charges with their ground state (6 atoms, 150 k-points, 600-point k-mesh for the field's response in a reduced basis, 1,568-point k-mesh for the sum of the electric susceptibility): 98 s on 4 vCPUs (AMD EPYC).", "pydefect, finite-size charge corrections, 28 runs: 2 to 3 s each on 4 vCPUs, summing to 73 s.", "Our DFT code, DD-RSH-CAM single point of the perfect supercell for the step to the valence-band top (48 atoms, 1 k-point): 42 s on 16 vCPUs (Intel Xeon).", "Our DFT code, DD-RSH-CAM single point with band edges for the step to the valence-band top (6 atoms, 196 k-points): 38 s on 16 vCPUs (Intel Xeon).", "Its runs, timed or not, include those on the perfect crystal, and the semilocal search for the defect's structures."]}}